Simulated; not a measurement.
{"formula": "CuInO2", "space_group": "R-3m", "property": "point defect", "of": {"defect": "Cu vacancy"}, "method": {"name": "HSE06 supercell at one k-point, with the atoms held where r²SCAN left them after a search in PBEsol, and corrected for its size", "program": "VASP 6.6.1, with our DFT code for the band gap and the permittivities, and pydefect 0.10.1 for the correction", "known_error": "This sort of defect wasn't checked systematically, but donors' levels deeper than 0.1 eV were 0.3 eV from measured ones on average, and anion vacancies' 0.5 eV."}, "notes": ["Charges from +1 to −1 were calculated, in a supercell of 64 atoms whose images lie 9.6 Å apart. There, at one mean-value k-point, away from Γ, VASP relaxed nine defect structures with PBEsol, and then, with r²SCAN, the best at each charge that the defect held. A relaxation stops, often at its first step in the second functional, once it is predicted to gain under 4 meV more in the first or 8 meV in the second, and that gain is counted. One that runs out of steps may have up to 50 meV left. The size correction (after Kumagai and Oba) uses a static permittivity of 6.7 to 9.0 by axis.", "The remaining notes are on the crystal's structure and ground state.", "r²SCAN binds monovalent Cu in oxides too weakly against divalent Cu and the metal, by about 0.1 eV for each Cu atom in our test against measurement. So it makes Cu₂O unstable against CuO and Cu, though the real one is stable.", "r²SCAN puts Cu's and Ag's filled d levels too high, so such a compound's gap is typically 0.8 to 1.5 eV too narrow, and can close."], "caution": "Some of these results are doubtful; see the notes after them.", "values": {"host_band_gap_eV": 1.69, "stable_charges": [0, -1], "transition_levels": [{"charges": "0/-1", "above_valence_band_eV": null, "below_conduction_band_eV": null}]}, "structure": {"cell": {"a": 3.307, "c": 17.318}, "sites": [["Cu", "3a", 0, 0, 0], ["In", "3b", 0, 0, 0.5], ["O", "6c", 0, 0, 0.1056]], "relaxed_in": "r²SCAN", "starting_structure": "a measured one from the Crystallography Open Database"}, "ground_state": {"method": "r²SCAN", "program": "our DFT code", "energy_above_hull_meV_per_atom": 21, "magnetic_order": "none"}, "notes_on_the_results": {"notes": ["VASP then ran HSE06 on two of the defect's structures and on the perfect cell, with the atoms held. Those are the states that were stable in r²SCAN or might become so, and the hybrid hasn't tested any other charge. The valence-band top is the perfect cell's highest level, moved by r²SCAN's step from its k-point to the true top, and the gap of 1.7 eV is HSE06's by our DFT code.", "A carrier is widely spread in the hybrid. In so small a cell its exchange with itself and the size correction then make its level too deep, so that isn't settled. In our tests such acceptors came out 0.15 to 0.35 eV deeper than measured.", "As the Fermi level rises through the gap, the defect's charge goes from 0 to −1. (0/−1) isn't settled, and came out 0.36 eV above the valence-band top and 1.33 eV below the conduction-band bottom. No positive state was found to be stable in the gap.", "Counting from the valence-band top, the study from r²SCAN's energies, in the same gap, has (0/−1) at 0.11 eV.", "At a charge of −1, its 2 nearest O (at first 1.83 Å away) move about 0.05 Å outwards. At a charge of 0, with one unpaired electron and 76% of the atoms' spin on eight Cu, its 2 nearest O (at first 1.83 Å away) move about 0.05 Å outwards.", "At a charge of 0 a carrier has a wide orbital, which in so small a cell gains up to 0.15 eV too much by exchange with itself, so it may be bound that much less."]}, "run_times": {"this_property": ["Our DFT code, r²SCAN single point (4 atoms, 196 k-points): 5 s on 4 vCPUs (AMD EPYC).", "Our DFT code, HSE06 single point with band energies (4 atoms, 256 k-points, bands at 2 k-points): 20 s on 16 vCPUs (AMD EPYC).", "Our DFT code, r²SCAN single point with band energies (4 atoms, 432 k-points, bands at 4 k-points): 5 s on 4 vCPUs (AMD EPYC).", "Our DFT code, r²SCAN DFPT Γ-point phonons, permittivity and Born charges with their ground state (4 atoms, 500 k-points, further k-points of its own for the field's response): 23 s on 16 vCPUs (AMD EPYC).", "pydefect, finite-size charge corrections, 9 runs: 2 to 3 s each on 4 vCPUs (AMD EPYC), summing to 20 s.", "Its runs, timed or not, include those on the perfect crystal, and the semilocal search for the defect's structures."]}}